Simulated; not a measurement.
{"formula": "C11H9N5O6", "space_group": "P-1", "property": "electric field gradients and quadrupole couplings", "method": {"name": "r²SCAN+rVV10", "program": "dft", "known_error": "In our tests on 74 crystals, 83 quadrupole couplings of various elements lay typically 10% from the measured ones, and within 25% four times in five, though small ones can be far off."}, "notes": ["The gradients are for atoms at rest. Vzz is the tensor's principal value of largest size. A coupling is the size of eQVzz/h, for the isotope's tabulated quadrupole moment Q (Stone, IAEA, INDC(NDS)-0833, 2021). A site's number counts its element's sites in the structure's order.", "Our tests had no ²H, and no ¹⁴N in a molecule. Where water or a CH₃, NH₃ or NH₄ group turns, a measured coupling is an average, and can be far smaller."], "caution": "Some of these results are doubtful; see the notes after them.", "values": {"sites": {"C1": {"Vzz_1e21_V_per_m2": -2.88, "asymmetry": 0.76}, "C2": {"Vzz_1e21_V_per_m2": 3.75, "asymmetry": 0.32}, "C3": {"Vzz_1e21_V_per_m2": -2.86, "asymmetry": 0.68}, "C4": {"Vzz_1e21_V_per_m2": 3.99, "asymmetry": 0.26}, "C5": {"Vzz_1e21_V_per_m2": 4.01, "asymmetry": 0.23}, "C6": {"Vzz_1e21_V_per_m2": 2.66, "asymmetry": 0.08}, "C7": {"Vzz_1e21_V_per_m2": 2.21, "asymmetry": 0.78}, "C8": {"Vzz_1e21_V_per_m2": 3.47, "asymmetry": 0.13}, "C9": {"Vzz_1e21_V_per_m2": 2.62, "asymmetry": 0.95}, "C10": {"Vzz_1e21_V_per_m2": -1.99, "asymmetry": 0.65}, "C11": {"Vzz_1e21_V_per_m2": -3.38, "asymmetry": 0.77}, "H1": {"Vzz_1e21_V_per_m2": 2.63, "asymmetry": 0.02, "isotope": "2H", "quadrupole_coupling_size_MHz": 0.182, "highest_NQR_line_MHz": 0.137}, "H2": {"Vzz_1e21_V_per_m2": 2.78, "asymmetry": 0.01, "isotope": "2H", "quadrupole_coupling_size_MHz": 0.192, "highest_NQR_line_MHz": 0.145}, "H3": {"Vzz_1e21_V_per_m2": 2.75, "asymmetry": 0.08, "isotope": "2H", "quadrupole_coupling_size_MHz": 0.19, "highest_NQR_line_MHz": 0.146}, "H4": {"Vzz_1e21_V_per_m2": 2.92, "asymmetry": 0.01, "isotope": "2H", "quadrupole_coupling_size_MHz": 0.202, "highest_NQR_line_MHz": 0.152}, "H5": {"Vzz_1e21_V_per_m2": 3.5, "asymmetry": 0.14, "isotope": "2H", "quadrupole_coupling_size_MHz": 0.242, "highest_NQR_line_MHz": 0.19}, "H6": {"Vzz_1e21_V_per_m2": 2.83, "asymmetry": 0.09, "isotope": "2H", "quadrupole_coupling_size_MHz": 0.195, "highest_NQR_line_MHz": 0.151}, "H7": {"Vzz_1e21_V_per_m2": 2.39, "asymmetry": 0.24, "isotope": "2H", "quadrupole_coupling_size_MHz": 0.165, "highest_NQR_line_MHz": 0.134}, "H8": {"Vzz_1e21_V_per_m2": 1.35, "asymmetry": 0.32, "isotope": "2H", "quadrupole_coupling_size_MHz": 0.093, "highest_NQR_line_MHz": 0.077}, "H9": {"Vzz_1e21_V_per_m2": 2.84, "asymmetry": 0.09, "isotope": "2H", "quadrupole_coupling_size_MHz": 0.196, "highest_NQR_line_MHz": 0.151}, "O1": {"Vzz_1e21_V_per_m2": -22.3, "asymmetry": 0.64, "isotope": "17O", "quadrupole_coupling_size_MHz": 13.8, "highest_NQR_line_MHz": 3.88}, "O2": {"Vzz_1e21_V_per_m2": -21.6, "asymmetry": 0.7, "isotope": "17O", "quadrupole_coupling_size_MHz": 13.4, "highest_NQR_line_MHz": 3.72}, "O3": {"Vzz_1e21_V_per_m2": -22.3, "asymmetry": 0.63, "isotope": "17O", "quadrupole_coupling_size_MHz": 13.8, "highest_NQR_line_MHz": 3.89}, "O4": {"Vzz_1e21_V_per_m2": -22.0, "asymmetry": 0.66, "isotope": "17O", "quadrupole_coupling_size_MHz": 13.6, "highest_NQR_line_MHz": 3.81}, "O5": {"Vzz_1e21_V_per_m2": -12.1, "asymmetry": 0.62, "isotope": "17O", "quadrupole_coupling_size_MHz": 7.51, "highest_NQR_line_MHz": 2.11}, "O6": {"Vzz_1e21_V_per_m2": -12.6, "asymmetry": 0.49, "isotope": "17O", "quadrupole_coupling_size_MHz": 7.78, "highest_NQR_line_MHz": 2.23}, "N1": {"Vzz_1e21_V_per_m2": -2.27, "asymmetry": 0.05, "Vzz_axis": "at 62° to its shortest bond (to O)", "isotope": "14N", "quadrupole_coupling_size_MHz": 1.12, "highest_NQR_line_MHz": 0.856}, "N2": {"Vzz_1e21_V_per_m2": -2.5, "asymmetry": 0.04, "Vzz_axis": "at 62° to its shortest bond (to O)", "isotope": "14N", "quadrupole_coupling_size_MHz": 1.24, "highest_NQR_line_MHz": 0.94}, "N3": {"Vzz_1e21_V_per_m2": -11.0, "asymmetry": 0.51, "Vzz_axis": "at 58° to its shortest bond (to C)", "isotope": "14N", "quadrupole_coupling_size_MHz": 5.44, "highest_NQR_line_MHz": 4.77}, "N4": {"Vzz_1e21_V_per_m2": -6.43, "asymmetry": 0.54, "Vzz_axis": "at 87° to the line to its nearest atom, an H", "isotope": "14N", "quadrupole_coupling_size_MHz": 3.18, "highest_NQR_line_MHz": 2.81}, "N5": {"Vzz_1e21_V_per_m2": 3.45, "asymmetry": 0.1, "Vzz_axis": "at 89° to the line to its nearest atom, an H", "isotope": "14N", "quadrupole_coupling_size_MHz": 1.7, "highest_NQR_line_MHz": 1.32}}}, "structure": {"cell": {"a": 7.425, "b": 8.884, "c": 9.396, "alpha": 84.32, "beta": 83.32, "gamma": 75.08}, "sites": [["C", "2i", 0.0094, 0.0203, 0.2379], ["C", "2i", 0.0256, 0.8615, 0.2369], ["C", "2i", 0.0823, 0.2028, 0.6558], ["C", "2i", 0.1081, 0.8868, 0.6616], ["C", "2i", 0.202, 0.1148, 0.5533], ["C", "2i", 0.2153, 0.9557, 0.5565], ["C", "2i", 0.278, 0.5255, 0.9477], ["C", "2i", 0.3384, 0.8597, 0.4418], ["C", "2i", 0.3787, 0.4173, 0.8469], ["C", "2i", 0.4286, 0.7107, 0.8458], ["C", "2i", 0.4779, 0.3866, 0.258], ["H", "2i", 0.1191, 0.7924, 0.1566], ["H", "2i", 0.1148, 0.7635, 0.6629], ["H", "2i", 0.1784, 0.49, 0.0294], ["H", "2i", 0.283, 0.1682, 0.4698], ["H", "2i", 0.2885, 0.2314, 0.9359], ["H", "2i", 0.3801, 0.3567, 0.3436], ["H", "2i", 0.4483, 0.1928, 0.7812], ["H", "2i", 0.4384, 0.6073, 0.3403], ["H", "2i", 0.4498, 0.8265, 0.8482], ["O", "2i", 0.0473, 0.5515, 0.2644], ["O", "2i", 0.1289, 0.227, 0.1407], ["O", "2i", 0.1757, 0.424, 0.563], ["O", "2i", 0.2092, 0.0141, 0.0301], ["O", "2i", 0.3522, 0.7146, 0.4592], ["O", "2i", 0.4128, 0.9311, 0.3391], ["N", "2i", 0.069, 0.3706, 0.6509], ["N", "2i", 0.1239, 0.0917, 0.1289], ["N", "2i", 0.3037, 0.666, 0.9472], ["N", "2i", 0.3629, 0.2718, 0.8502], ["N", "2i", 0.4945, 0.4695, 0.7435]], "relaxed_in": "r²SCAN+rVV10", "starting_structure": "a measured one from the Crystallography Open Database"}, "ground_state": {"method": "r²SCAN+rVV10", "program": "dft", "energy_above_hull_meV_per_atom": 402, "magnetic_order": "none"}, "notes_on_the_results": {"notes": ["By Löwdin's projections, N3's p orbital along the axis of Vzz holds 1.63 electrons, and the two across it 1.11 each on average; N4's p orbital along the axis of Vzz holds 1.62 electrons, and the two across it 1.30 each on average; N5's p orbital along the axis of Vzz holds 1.17 electrons, and the two across it 1.38 each on average. These counts move charge from anions to cations, so they compare only between sites with like neighbours, and to about 0.03 electron. In our tests such counts followed large changes of a gradient, but not always those of about 10%.", "Where the asymmetry is near 1, Vzz's sign and axis say little.", "The remaining notes are on the crystal's structure and ground state.", "Its volume ends 5% smaller than in the measured structure from which it began. The calculation leaves out thermal and zero-point expansion.", "In our tests on crystals of molecules, so narrow a gap in r²SCAN+rVV10 was typically 25 to 40% narrower than HSE06's, which may itself be too narrow."]}, "run_times": {"this_property": ["r²SCAN+rVV10 single point with electric field gradients (62 atoms, 72 k-points): 28 s on 16 vCPUs (AMD EPYC).", "r²SCAN+rVV10 single point (62 atoms, 72 k-points): 38 s on 16 vCPUs (AMD EPYC).", "Together these used 18 vCPU-minutes."]}}